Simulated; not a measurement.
{"formula": "Pd2Si", "space_group": "P-62m", "property": "lattice thermal conductivity", "of": {"temperature_K": 300}, "method": {"name": "the phonons' Boltzmann equation with three-phonon, four-phonon and isotope scattering but none by electrons, and wave-like tunnelling between branches, on forces from r²SCAN", "program": "The DFT code, phono3py 4.13 and FourPhonon 1.3, with our own scripts for the force constants", "known_error": "In our tests near 300 K, some in PBEsol, crystals that were too anharmonic for this method or had imaginary modes came out at 0.3 to 4 times the measured value."}, "notes": ["In r²SCAN the crystal has no gap, or one of under 0.1 eV. Heat that electrons carry, which is most of a good metal's, is left out, and so is their scattering of phonons. In our test, InAs, InSb and black phosphorus, whose calculated gaps are under 0.1 eV, came within 13% of their measured conductivities. Cu, TiC and θ-TaN came within 15% of the lattice's part in published calculations that have that scattering, but W was 4 times as high. Al was about 2 to 3.5 times as high as published even without it.", "The supercells' electrons are smeared by 0.2 eV, which weakens any anomaly that comes from the Fermi surface.", "Wavevectors q are in the reciprocal axes of the conventional cell."], "caution": "Some of these results are doubtful; see the notes after them.", "values": {"conductivity_W_per_m_K": null}, "structure": {"cell": {"a": 6.464, "c": 3.509}, "sites": [["Pd", "3f", 0.3937, 0, 0], ["Pd", "3g", 0.7354, 0, 0.5], ["Si", "1a", 0, 0, 0], ["Si", "2d", "1/3", "2/3", 0.5]], "relaxed_in": "r²SCAN", "starting_structure": "a measured one from the Crystallography Open Database"}, "ground_state": {"method": "r²SCAN", "program": "dft", "energy_above_hull_meV_per_atom": 0, "magnetic_order": "none"}, "notes_on_the_results": {"notes": ["The conductivity isn't settled, since at 300 K the calculated widths of its phonons are on average 8.6% of their frequencies, and we trust this perturbation theory only up to 8%. The fitted force constants give no imaginary phonon.", "The solution itself came to 1.19 W/(m K), as a mean over directions. That and the figures below may be far off, and count as no values. In our tests, crystals that were too anharmonic mostly came out at 0.4 to 0.9 times their measured conductivities, but CuI at 4 times. The force constants were fitted to the forces in 100 randomly displaced supercells, without the long-range forces of Born charges, which need a gap.", "By direction, the solution came to 0.96 W/(m K) in the plane of a and b, and 1.66 along c.", "The heat capacity is 2.71 MJ/(m³ K). In displacements as large as classical thermal motion's, the cubic forces are 20% of the harmonic ones. The strongest bonds set that figure, which says little of a loosely held atom. Over all the modes, most of which carry little heat, the phonons' widths are on average 8.6% of their frequencies. Four-phonon collisions make 27% of the scattering of those that carry the heat.", "Half of the heat is carried by phonons below 50 cm⁻¹, and nine tenths below 177, in a spectrum that reaches 410 and whose widest gap runs from 244 to 302. Half is carried by free paths of over 2.6 nm, in modes that hold 1.5% of the heat capacity. Half is carried by phonons that are faster than 1.9 km/s, and half by those that live longer than 1.3 ps. These medians follow whichever modes still carry the heat, so more scattering can raise them.", "By frequency, in steps of 50 cm⁻¹ from zero, the shares of the heat are 50, 19, 17, 7, 1, 0 and 5%, with 2% above 350. By branch, counted from the lowest at each wavevector, the first 6 carry 23, 19, 11, 11, 1 and 6%, and the other 21 together 30%.", "These are the 8 modes with the largest shares of the heat on this mesh of 1,215 wavevectors, each with its number of equivalent wavevectors, its frequency, speed and lifetime, and their joint share: branch 2 at q = (1/9, 0, 0), ×6, 22 cm⁻¹, 3.2 km/s, 17 ps, 5.9%; branch 1 at q = (1/9, 0, 1/15), ×12, 16 cm⁻¹, 1.9 km/s, 21 ps, 4.2%; branch 4 at q = (1/9, 0, 1/15), ×12, 49 cm⁻¹, 4.8 km/s, 2.6 ps, 3.5%; branch 1 at q = (1/9, 0, 2/15), ×12, 29 cm⁻¹, 3.0 km/s, 7.6 ps, 3.2%; branch 3 at q = (0, 0, 1/15), ×2, 28 cm⁻¹, 4.4 km/s, 14 ps, 3.1%; branch 2 at q = (1/9, 0, 1/15), ×12, 24 cm⁻¹, 2.7 km/s, 7.2 ps, 3.1%; branch 1 at q = (1/9, 1/9, 1/15), ×12, 29 cm⁻¹, 3.2 km/s, 4.1 ps, 2.0%; branch 1 at q = (0, 0, 1/15), ×2, 20 cm⁻¹, 3.2 km/s, 17 ps, 2.0%. The modes nearest Γ also stand for the longer waves that the mesh misses, so their shares, and those of the lowest frequencies, depend on the mesh. The four-phonon rates are sampled at random, so the lifetime and share of a mode that is scattered mostly that way can be far off.", "It would be 35% higher without four-phonon scattering, the same with one isotope of each element, and 1% lower by relaxation times, which treat every collision as resisting the flow. Tunnelling between modes gives 28% of it, or 0.33 W/(m K), which is left out of the shares of the heat above. Tunnelling isn't calculated again for any figure in grains, with one isotope or without four-phonon scattering. Our own correction for the longest sound waves, which phono3py's mesh samples poorly, gives 8% of the conductivity. In grains of 100 nm, whose walls scatter every phonon, it is 1.09 W/(m K), or 92% as much.", "At 300 K its phonons are strongly damped. Heat then also shifts their frequencies, which is left out, and can change the value by a third or more.", "A separate calculation of its harmonic spectrum, by frozen waves, found no imaginary mode at its own wavevectors."]}, "run_times": {"this_property": ["Drawing of randomly displaced supercells: 1 s on 4 vCPUs (Intel Xeon).", "r²SCAN single point, 104 runs: from 12 s (27 atoms, 48 k-points) to 2.1 min (45 atoms, 72 k-points) on 16 vCPUs, summing to 59 min.", "phono3py and FourPhonon, phonon Boltzmann transport with three-phonon scattering and randomly sampled four-phonon processes, after a fit of force constants to given forces (9 atoms, 1,215 three-phonon q-points): 2.7 min on 16 vCPUs (Intel Xeon).", "Together these used 16 vCPU-hours."]}}